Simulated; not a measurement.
{"series": "β-Hydride elimination from NMe2 in MMe3(NMe2), in the gas", "what_changes": "the central atom, M", "about": "These values are gathered from the members' own records, and the series may have further members that aren't given here. A pair of members is compared in the methods that have both. The methods disagree on it if two put it in opposite orders, each by more than any stated margin, and it's otherwise too close to tell if one is within that margin. Signs are counted likewise. A percentage is null where the mean size is within the margin. Agreement between methods doesn't show that they're right.", "quantities": [{"quantity": "the reaction's enthalpy at 298 K, in kJ/mol", "methods_and_checks": ["Single points, in Gaussian bases, on PBE0-D3(BJ) structures, with shared vibrational and spin–orbit terms. CCSD(T) is in a triple-zeta basis, with MP2's correction to quadruple zeta. A member may never have been made. The check that follows covers only the members that are marked as within it. On 16 measured enthalpies of reductive elimination (of H2, CH4, SiH4 or a halogen, mostly from groups 13 and 14), ωB97M-V is off by a mean of 11 kJ/mol (3.7%), and passes the marks that were set beforehand."], "members": [{"member": "SiMe3(NMe2)", "ωB97M-V": 149.8, "PBE0-D3(BJ)": 156.1, "r²SCAN-D4": 149.1, "ωB97M(2)": 148.1, "CCSD(T)": 144.8}, {"member": "GeMe3(NMe2)", "ωB97M-V": 104.6, "PBE0-D3(BJ)": 112.1, "r²SCAN-D4": 105.0, "ωB97M(2)": 106.0, "CCSD(T)": 103.4}, {"member": "SnMe3(NMe2)", "ωB97M-V": 90.5, "PBE0-D3(BJ)": 98.7, "r²SCAN-D4": 93.2, "ωB97M(2)": 92.7, "CCSD(T)": 90.6}], "agreement": {"margin": 4.0, "all methods": {"on_each_member's_sign": {"agree": 3, "disagree": 0}, "on_each_pair's_order": {"agree": 3, "disagree": 0}}, "PBE0-D3(BJ) against ωB97M-V": {"on_each_member's_sign": {"agree": 3, "disagree": 0}, "on_each_pair's_order": {"agree": 3, "disagree": 0}, "mean_difference": 7.33, "mean_absolute_difference_as_percent_of_the_mean_size": 6.4, "mean_absolute_difference_in_changes_between_members_as_percent_of_their_mean_size": 3.2}, "r²SCAN-D4 against ωB97M-V": {"on_each_member's_sign": {"agree": 3, "disagree": 0}, "on_each_pair's_order": {"agree": 3, "disagree": 0}, "mean_difference": 0.8, "mean_absolute_difference_as_percent_of_the_mean_size": 1.1, "mean_absolute_difference_in_changes_between_members_as_percent_of_their_mean_size": 5.7}, "ωB97M(2) against ωB97M-V": {"on_each_member's_sign": {"agree": 3, "disagree": 0}, "on_each_pair's_order": {"agree": 3, "disagree": 0}, "mean_difference": 0.633, "mean_absolute_difference_as_percent_of_the_mean_size": 1.5, "mean_absolute_difference_in_changes_between_members_as_percent_of_their_mean_size": 6.6}, "CCSD(T) against ωB97M-V": {"on_each_member's_sign": {"agree": 3, "disagree": 0}, "on_each_pair's_order": {"agree": 3, "disagree": 0}, "mean_difference": -2.03, "mean_absolute_difference_as_percent_of_the_mean_size": 1.8, "mean_absolute_difference_in_changes_between_members_as_percent_of_their_mean_size": 8.6}}}, {"quantity": "the saddle point's enthalpy over the separate reactants at 298 K, in kJ/mol", "methods_and_checks": ["Single points, in Gaussian bases, on PBE0-D3(BJ) structures, with shared vibrational and spin–orbit terms. CCSD(T) is in a triple-zeta basis, with MP2's correction to quadruple zeta. A member may never have been made. The check that follows covers only the members that are marked as within it. A check on 9 measured activation energies (of β-hydride elimination from alkyls of B, Al and Ga, and of the decay of SiH4, Si2H6 and GeH4) missed its marks, as only 5 gave a saddle in PBE0. With ωB97M-V added for such saddles, 9 of the same cases give one, and ωB97M-V is off by a mean of 10 kJ/mol (6.3%), and most on Si2H6, whose saddle lies under its products. Its changes between like molecules are 83% off, and too few are clear for a verdict."], "members": [{"member": "SiMe3(NMe2)", "ωB97M-V": 338.9, "PBE0-D3(BJ)": 329.7, "r²SCAN-D4": 321.3, "ωB97M(2)": 343.4, "CCSD(T)": 342.5}, {"member": "GeMe3(NMe2)", "ωB97M-V": 336.6, "PBE0-D3(BJ)": 329.6, "r²SCAN-D4": 318.7, "ωB97M(2)": 341.5, "CCSD(T)": 339.9}, {"member": "SnMe3(NMe2)", "ωB97M-V": 253.6, "PBE0-D3(BJ)": 245.6, "r²SCAN-D4": 232.5, "ωB97M(2)": 258.3, "CCSD(T)": 256.8}], "agreement": {"margin": 4.0, "all methods": {"on_each_member's_sign": {"agree": 3, "disagree": 0}, "on_each_pair's_order": {"agree": 2, "disagree": 0, "too_close_to_tell": 1}}, "PBE0-D3(BJ) against ωB97M-V": {"on_each_member's_sign": {"agree": 3, "disagree": 0}, "on_each_pair's_order": {"agree": 2, "disagree": 0, "too_close_to_tell": 1}, "mean_difference": -8.07, "mean_absolute_difference_as_percent_of_the_mean_size": 2.6, "mean_absolute_difference_in_changes_between_members_as_percent_of_their_mean_size": 2.6}, "r²SCAN-D4 against ωB97M-V": {"on_each_member's_sign": {"agree": 3, "disagree": 0}, "on_each_pair's_order": {"agree": 2, "disagree": 0, "too_close_to_tell": 1}, "mean_difference": -18.9, "mean_absolute_difference_as_percent_of_the_mean_size": 6.1, "mean_absolute_difference_in_changes_between_members_as_percent_of_their_mean_size": 4.1}, "ωB97M(2) against ωB97M-V": {"on_each_member's_sign": {"agree": 3, "disagree": 0}, "on_each_pair's_order": {"agree": 2, "disagree": 0, "too_close_to_tell": 1}, "mean_difference": 4.7, "mean_absolute_difference_as_percent_of_the_mean_size": 1.5, "mean_absolute_difference_in_changes_between_members_as_percent_of_their_mean_size": 0.5}, "CCSD(T) against ωB97M-V": {"on_each_member's_sign": {"agree": 3, "disagree": 0}, "on_each_pair's_order": {"agree": 2, "disagree": 0, "too_close_to_tell": 1}, "mean_difference": 3.37, "mean_absolute_difference_as_percent_of_the_mean_size": 1.1, "mean_absolute_difference_in_changes_between_members_as_percent_of_their_mean_size": 0.5}}}]}